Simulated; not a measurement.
{"formula": "Mo4ZnGeC2", "space_group": "P-6m2", "property": "optical response and colour of a metal", "method": {"name": "r²SCAN", "program": "dft", "known_error": "In our tests on 21 metals, its reflectance near 633 nm missed the measured one by 4 percentage points in the median, but by 19 to 28 in copper, TiN and AuAl₂, and in an earlier test by 38 in VN."}, "notes": ["The spectrum is that of independent particles, without local fields or spin–orbit coupling. The free electrons' damping isn't calculated, but taken as 0.1 eV. The transitions between bands are smeared by 0.1 eV, and their lifetimes, which would smooth peaks and dips, are left out.", "A reflectance is a flat surface's at normal incidence, and the colour is that of its mirror reflection in daylight. They and ε are means over polarisations. The film is free-standing and has that mean ε, and the sunlight is AM1.5G. The sphere is far smaller than the wavelength, and a value for a range is a mean over photon energy.", "The lowest plasmon is taken as the first energy at which ε₁ rises through zero with an ε₂ under 2, or under 5 if that zero is sharp. The strongest peak of energy loss can lie far higher. Over 8 eV ε₁ often grazes zero, so the plasmon can be many eV wide, and another zero could have counted. Its energy hasn't been tested against measurement."], "values": {"unscreened_plasma_energy_of_free_electrons_eV": 4.49, "least_unscreened_plasma_energy_over_polarisations_eV": 1.79, "polarisation_of_plasmon_and_onset": "across c", "lowest_plasmon_eV": 22.46, "interband_onset_eV": null, "reflectance_percent": {"450 nm": 51, "550 nm": 52, "633 nm": 54, "650 nm": 55}, "permittivity_at_633_nm": {"ε1": 1.4, "ε2": 22}, "interband_ε2": {"0.5 eV": 33, "0.75 eV": 38, "1 eV": 39, "1.25 eV": 35, "1.5 eV": 30, "2 eV": 21, "3 eV": 18, "5 eV": 10}, "colour_CIELAB": {"L*": 78, "a*": 0, "b*": 2, "C*": 2}, "sunlight_absorbed_by_an_opaque_piece_percent": 42, "daylight_through_a_10_nm_film_percent": 21, "width_of_hyperbolic_range_eV": 0.15, "absorption_of_a_small_sphere_in_water_um2_per_um3": {"400 to 700 nm": 12, "700 to 1350 nm": 4.3}, "mean_interband_ε2_from_800_to_2500_nm": 35}, "structure": {"cell": {"a": 3.086, "c": 12.83}, "sites": [["Mo", "2g", 0, 0, 0.3455], ["Mo", "2h", "1/3", "2/3", 0.1672], ["Zn", "1a", 0, 0, 0], ["Ge", "1d", "1/3", "2/3", 0.5], ["C", "2i", "2/3", "1/3", 0.2531]], "relaxed_in": "r²SCAN", "starting_structure": "a calculated one from the Open Quantum Materials Database"}, "ground_state": {"method": "r²SCAN", "program": "dft", "energy_above_hull_meV_per_atom": 106, "magnetic_order": "none"}, "notes_on_the_results": {"notes": ["The free electrons' plasma energy is 4.49 eV (5.3 across c and 1.8 along c). The plasmon is given for light polarised across c, where the crystal conducts best. That polarisation's ε₁ first rises through zero at 0.89 eV, but with an ε₂ of 27 that is too damped to count as a plasmon. The lowest zero that is sharp, or has little loss, is the plasmon at 22.46 eV.", "Up to 8 eV, the mean ε₂ of the transitions between bands has local peaks of 43 at 0.9 eV and 14 at 6.6 eV. For light polarised across c, the ε₂ of the transitions between bands is already over 1 at 0.3 eV, the lowest energy that is looked at, so no onset is given. A clear window, in which it stays under 1 just above the plasmon, is looked for only where the plasmon lies under 5 eV.", "At 633 nm, depending on the polarisation, it reflects 55% across c and 52% along c, a contrast of 3 points.", "The absorption of a small sphere of it in water has no strong, clear peak between 0.5 and 5 eV, but rises to 40 μm² per μm³ by 5 eV. The sphere's plasmon needs ε₁ near −3.5 and a small ε₂.", "From 0.54 eV to 0.69 eV the crystal is hyperbolic: ε₁ is negative for one polarisation and positive for another, and in both larger in size than ε₂. The loss matters least at 0.60 eV, where ε is −52 + 33i across c and 54 + 45i along c. Its lower end is set by the positive ε₁, and just beyond it ε is 44 + 44i along c. Its upper end is set by the positive ε₁, and just beyond it ε is 62 + 65i along c."]}, "run_times": {"this_property": ["r²SCAN single point with independent-particle optics (8 atoms, 784 k-points, 102 bands, k·p interpolation between the k-points): 56 s on 4 vCPUs (AMD EPYC)."]}}